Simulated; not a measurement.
{"formula": "La3AlC", "space_group": "Pm-3m", "property": "surface energy and work function", "of": {"face": "(1 1 0)", "termination": "half a plane of La, with LaAlC at 1.85 Å beneath it as cut"}, "method": {"name": "r²SCAN on a slab", "program": "dft", "known_error": "In our r²SCAN tests, work functions were 0.2 eV too low on average and up to 0.7 (37 faces of 16 crystals), and five elements' mean surface energies within 21% of measurement; compounds' are untested."}, "notes": ["The surface stress is rough: in our test on one face of a metal, it went from 0.8 to 1.9 N/m with the mesh and the thickness.", "The cut leaves half of one plane on each side, and a face that ends in a whole plane can have very different values.", "The cut breaks 20.8 La–La (3.69 Å), 15.6 La–Al (3.69 Å) and 5.2 La–C (2.61 Å) bonds per nm², for the two new faces together.", "The slab is bare and stoichiometric. A learned potential (PET-OMat) chose its cut and starting positions, from which r²SCAN relaxed it, with its middle held. A reconstruction may have been missed, and no other thickness was tried."], "values": {"surface_energy_J_per_m2": 0.78, "work_function_eV": 2.06, "tensile_surface_stress_averaged_over_directions_N_per_m": 1.2, "outer_atoms_move_out_from_slab_middle_A": {"La": -0.52}}, "structure": {"cell": {"a": 5.219}, "sites": [["La", "3c", 0, 0.5, 0.5], ["Al", "1a", 0, 0, 0], ["C", "1b", 0.5, 0.5, 0.5]], "relaxed_in": "r²SCAN", "starting_structure": "a calculated one from the Materials Project", "slab": {"atoms": 20, "thickness_A": 14.8, "surface_cell": {"a": 5.22, "b": 7.38, "gamma": 90.0}}}, "ground_state": {"method": "r²SCAN", "program": "dft", "energy_above_hull_meV_per_atom": 37, "magnetic_order": "none"}, "run_times": {"this_property": ["The learned potential PET-OMat, first guess at the structure, which DFT may not use (5 atoms): 10 s on 4 vCPUs (AMD EPYC).", "The learned potential PET-OMat, screening and relaxations of candidate slabs, 3 runs (at most 112 atoms): from 52 s (1 face) to 3.6 min (7 faces) on 16 vCPUs (AMD EPYC), summing to 5.7 min.", "r²SCAN relaxation in a fixed cell, 4 runs (cell with vacuum): from 23 s (15 atoms, 49 k-points, 6 steps) to 3.1 min (50 atoms, 15 k-points, 11 steps) on 16 vCPUs (AMD EPYC), summing to 4.7 min.", "r²SCAN single point, 4 runs: from 17 s (5 atoms, 1,573 k-points) to 57 s (15 atoms, 121 k-points, cell with vacuum) on 4 vCPUs (AMD EPYC), summing to 2.7 min.", "r²SCAN single point, 4 runs: from 30 s (25 atoms, 64 k-points, cell with vacuum) to 2.5 min (50 atoms, 40 k-points, cell with vacuum) on 16 vCPUs (AMD EPYC), summing to 4.4 min.", "Together these used 4.1 vCPU-hours.", "These runs were for 4 cuts of its faces together."]}}